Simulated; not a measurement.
{"step": "OCCH2CO* → CH2CO* + CO*", "face": "Ir(100)", "about": "Part of a network of reactions for the thermal atomic layer deposition of Ir on itself. The slab was cut from the crystal at rev-vdW-DF2's lattice (a = 3.859 Å), and is 7.7 Å thick, with its lowest 60% of atoms held. In rev-vdW-DF2 its surface energy is 22% above that of the lowest face that was tried, (111). In rev-vdW-DF2's tests of this slab with Cl, CO and an adatom, a finer k-mesh than the energies' moved an energy of adsorption by up to 0.009 eV (0.5%), a wider cell (where the site was the same) by 0.02 eV (0.9%), and more held layers by 0.06 eV (3.3%), where the percentages are of those energies' mean size. This face is as it was cut. A real clean Ir(100) takes on a denser, nearly hexagonal top layer, which many adsorbates undo, and which wasn't calculated.", "method": "Plane-wave PAW DFT in our DFT code. rev-vdW-DF2 made the structures and vibrations, from starts that learned potentials proposed, and r²SCAN+rVV10, optB88-vdW and RPBE are single points on those structures. optB88-vdW is close kin to rev-vdW-DF2, so their agreement shows little, and RPBE has no dispersion, so it binds large fragments too weakly. A star marks what is adsorbed. Each fragment is alone in its cell on a clean face, where a film that grows is crowded and rough. Energies are electronic, with no zero-point energy unless they say so. The slab is Ir80, with its lowest 48 atoms held, in a cell of 1.19 nm² by 25 Å, with a dipole correction. Its k-mesh is 2×2 shifted for structures and 3×3 shifted for energies, which are extrapolated from a Gaussian smearing of 0.2 eV. Each energy had a search for lower electronic states. rev-vdW-DF2's also tested for a magnet, and the other methods have spin only where it found one. Wavenumbers are with the slab held still, so by the reduced mass the stretch of a bond to one of its atoms is too low, by up to about half where that atom is much the lighter. Reactants and products are each at their lowest found, and apart, from runs that aren't among those timed here. Atoms count as bonded within 1.22 times the sum of their covalent radii plus 0.1 Å, and hollows of different stacking aren't told apart.", "search": "The learned potential PET-MAD began 18 scans and 40 guesses with the bonds half made, and refined the lowest, which it also tried at 24 other places. Another learned potential climbed from 32 copies of the lowest tops. DFT tried 3 of the lowest paths, and a lower one may exist. Moves between sites and conformers are taken to be faster than the step. One calculator jumped between all these structures, which is the likely cause of any warning on its trajectory's energy.", "known_errors": ["Against 15 barriers of small molecules on Ru, Rh, Ir and NiAl, derived from measurements (three are those of functionals that match molecular beams, one of them RPBE), the mean absolute error was 0.41 eV (46% of the mean size) in rev-vdW-DF2, 0.50 (55%) in r²SCAN+rVV10, 0.35 (39%) in optB88-vdW and 0.16 (18%) in RPBE. On average rev-vdW-DF2 put the 7 from the gas 0.56 eV (77%) too low, the 5 splittings on the surface 0.29 eV (31%) too low and the 3 recombinations 0.28 eV (22%) too high. In rev-vdW-DF2, 29 differences between them of over 0.2 eV (0.87 on average) were 58% off, and 86% had the right sign. So rev-vdW-DF2 missed our pass mark (0.2 eV and 25%, with differences under 50% off and 85% right in sign). RPBE met it. Trends between faces are barely tested. No measured case had a halogen, a precursor or a large ligand, or was on Mo or a silicide.", "A random 162 steps were searched again on PET-MAD alone, about three times as hard and from another seed. In rev-vdW-DF2 its top was over 0.1 eV lower (about 14% of a typical barrier) in 24, and that much higher in 11. Only 10 of the lower ones were converged saddles that lead to the products, and those were at most 0.5 eV lower.", "As a test of the program alone, VASP made r²SCAN+rVV10 single points on the same structures for 1099 steps of smaller fragments without spin. Its barriers differed from our DFT code's by a mean 0.004 eV (0.6% of their mean size), and by at most 0.03."], "outcome": "The top is a saddle that was converged on DFT's forces, with a negative curvature along its mode. DFT relaxations from its two sides gave the structures before and after it. Those could stop at 0.05 eV/Å, so either may be a shelf and no true minimum.", "top_above_the_reactants_eV": {"rev-vdW-DF2": 0.57, "r²SCAN+rVV10": 0.65, "optB88-vdW": 0.5, "RPBE": 0.38, "range": "0.27 eV, 51% of their mean size (0.15 eV without RPBE)"}, "reaction_energy_eV": {"rev-vdW-DF2": -1.11, "r²SCAN+rVV10": -1.25, "optB88-vdW": -1.11, "RPBE": -1.21, "range": "0.14 eV, 12% of their mean size (0.14 eV without RPBE)", "signs": "agree"}, "rates": {"about": "By transition-state theory, at kT/h over the highest in free energy of the top and the two sides, with no tunnelling, diffusion or count of equivalent paths. Where two fragments meet, a constant is per site, and is to be multiplied by both coverages. The adsorbate's atoms vibrate harmonically on a rigid slab, with imaginary modes and those under 50 cm⁻¹ raised to that, which understates the entropy of what is loosely bound.", "°C": [200, 300, 400], "forward": {"rev-vdW-DF2_zero_point_change_to_the_top_eV": -0.07, "rev-vdW-DF2_prefactor_over_the_top_at_300_°C_per_s": "5.8e+13", "log10_rate_constant_per_s": {"rev-vdW-DF2": [8.4, 9.4, 10.1], "r²SCAN+rVV10": [7.5, 8.7, 9.5], "optB88-vdW": [9.1, 10.0, 10.6], "RPBE": [10.4, 11.1, 11.6], "range": [2.9, 2.4, 2.1], "range_without_RPBE": [1.6, 1.3, 1.1]}}, "backward": {"rev-vdW-DF2_zero_point_change_to_the_top_eV": -0.03, "rev-vdW-DF2_prefactor_over_the_top_at_300_°C_per_s": "8.7e+12", "log10_rate_constant_per_s": {"rev-vdW-DF2": [-4.7, -1.6, 0.6], "r²SCAN+rVV10": [-7.1, -3.5, -1.1], "optB88-vdW": [-4.0, -1.0, 1.1], "RPBE": [-3.7, -0.8, 1.3], "range": [3.4, 2.7, 2.4], "range_without_RPBE": [3.1, 2.5, 2.2]}}}, "in_rev-vdW-DF2": {"apart": {"OCCH2CO*": "O to 1 Ir (×2); C to 1 Ir (×2)", "CH2CO*": "C to 1 Ir; C to 2 Ir; O to 2 Ir", "CO*": "C to 1 Ir"}, "along_the_path": {"before": {"eV_against_the_top_on_the_structures_mesh": -0.5, "parting_C2–C3_Å": 1.56, "bonded": "C to 1 Ir (×2); O to 1 Ir"}, "top": {"eV_against_the_top_on_the_structures_mesh": 0.0, "parting_C2–C3_Å": 2.15, "bonded": "C to 1 Ir (×2); O to 1 Ir"}, "after": {"eV_against_the_top_on_the_structures_mesh": -1.51, "parting_C2–C3_Å": 4.86, "bonded": "C to 1 Ir (×2); C to 2 Ir; O to 1 Ir"}}, "at_the_top": {"bonds_to_the_slab_Å": {"C2–Ir(s)": [1.94], "C6–Ir(s)": [2.02], "O7–Ir(s)": [2.07]}, "own_bonds_Å": {"O1–C2": 1.17, "C3–H4": 1.09, "C3–H5": 1.09, "C3–C6": 1.4, "C6–O7": 1.29}, "bader_charge_e": -0.49, "bader_charges_e": {"O1": -1.09, "C2": 0.93, "C3": -0.04, "H4": 0.07, "H5": 0.07, "C6": 0.57, "O7": -1.0}, "work_function_eV": {"clean": 5.81, "with_it": 5.66}, "d_band_centre_of_the_bonded_atoms_when_clean_eV": -2.02, "largest_move_of_a_slab_atom_Å": 0.16, "wavenumbers_cm-1": "400i 41 84 149 186 283 308 388 408 424 481 609 726 888 983 1144 1323 1413 1861 3029 3144", "structure_Å": "O1 0.00 0.00 3.01; C2 0.70 -0.04 2.08; C3 2.70 -0.10 2.89; H4 2.52 0.38 3.86; H5 2.75 -1.19 2.87; C6 3.35 0.64 1.90; O7 3.52 1.91 2.01; Ir(s) 0.91 -0.12 0.15; Ir(s) 3.70 -0.11 0.06; Ir(s) 3.69 2.65 0.08"}}, "run_times": ["a search for a fragment's poses with the learned potential PET-MAD (87 atoms): 1,222 s on 16 vCPUs (Intel Xeon).", "a search for a step's saddles with the learned potential PET-MAD (87 atoms): 1,840 s on 16 vCPUs (Intel Xeon).", "rev-vdW-DF2 search for a saddle and its ends in our DFT code, with the learned potential PET-MAD choosing the steps, 2 runs (87 atoms): 552 to 792 s each on 16 vCPUs (AMD EPYC).", "rev-vdW-DF2 relaxation of a slab in our DFT code (80 atoms): 58 s on 16 vCPUs (Intel Xeon).", "rev-vdW-DF2 single point on a slab in our DFT code, with a search for lower electronic states, 3 runs (80 to 87 atoms): 29 to 641 s each on 16 vCPUs (AMD EPYC).", "r²SCAN+rVV10 single point on a slab in our DFT code, with a search for lower electronic states, 2 runs (80 to 87 atoms): 193 to 316 s each on 16 vCPUs (AMD EPYC, Intel Xeon).", "optB88-vdW single point on a slab in our DFT code, with a search for lower electronic states, 2 runs (80 to 87 atoms): 49 to 102 s each on 16 vCPUs (AMD EPYC).", "RPBE single point on a slab in our DFT code, with a search for lower electronic states, 2 runs (80 to 87 atoms): 56 to 138 s each on 16 vCPUs (AMD EPYC, Intel Xeon).", "searches for saddles and their ends with a learned potential, and not DFT (87 atoms): 30 s on one shared H100.", "rev-vdW-DF2 force constants of an adsorbate by finite differences in our DFT code, 2 runs (87 atoms): 409 to 485 s each on 16 vCPUs (AMD EPYC)."]}